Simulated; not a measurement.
{"material": "amorphous SiO₂/largely crystalline HfO₂ with an oxide layer of 75% Sc and 25% Nb", "family": "dipole layers between amorphous silica and largely crystalline hafnia", "design": {"dopant": "Sc", "codopant": "Nb", "share": 25}, "added_cations_1e14_per_cm2": {"Nb": 1.81, "Sc": 5.44}, "method": "Learned potentials made this structure. NEP89 quenched the two films, and PET-MAD relaxed them, and then, with every mass set to 25 u, melted the middle of the stack at 5000 K, held it at 3200 K for 4.5 ps, cooled it to 1400 K in 9 ps and then to 100 K, and relaxed it. r²SCAN at 500 eV (PAW, Γ point, dipole correction) then relaxed it for up to 12 steps, towards 0.12 eV/Å. Atoms tagged 0 stayed where the potentials put them, and those tagged 2 moved as one body. The undoped stacks' and crystalline oxides' values were calculated beforehand in the DFT code, with the same PAW files. A threshold shift is the vacuum step of a blank, which is the same stack with a layer of HfO₂, less this stack's.", "check_against_measurements": "This method missed its check: for six elements, differences between mean shifts were 0.32 V off, where 0.25 was allowed and predicting no change gives 0.44. That supports a large change's direction, and not its size. The other quantities are unchecked. No measured shift was compared for Nb. Measured with Sc alone, in other stacks: −0.05 V for a whole film of its oxide, with fixed charge taken out (Adachi et al., ECS Transactions 11(4), 157, 2007).", "limits": "There is no silicon channel, gate metal or fixed charge, and the layer was put at the interface by hand. The potentials have no explicit long-range electrostatics. PET-MAD's energies favour large dipoles more than r²SCAN's do, so it probably exaggerates differences between layers. The slab's free faces can set its gap. The melt's height is fixed by an assumed volume for each oxide, which the added thickness mostly repeats.", "note": "This is one small glass. Its step scatters from glass to glass by 0.6 to 1.2 V, depending on the layer, so only the mean of many is a prediction. A state's shares are as the DFT code divides it among the atoms, and another division would give other shares.", "zero_of_the_shifts": "The blank only adds HfO₂ to HfO₂, which should shift nothing, yet its vacuum step lies 0.26 ± 0.05 V from that of the stack with no layer, for an unknown cause. So the zero of these shifts is unsure by about that much, and those from the blank were mostly more negative than the measured ones. This layer's mean shift is negative from the blank and positive from the stack with no layer, so the calculation doesn't show which way it moves a threshold.", "threshold_shift_of_all_cells_V": {"mean": -0.209, "standard_error": 0.058, "cells": 128, "mean_from_the_stack_with_no_layer": 0.055}, "r2SCAN": {"vacuum_step_hafnia_less_silica_eV": -0.312, "slab_gap_eV": 2.545, "highest_filled_state_shares": {"Si": 0.0, "O": 0.94, "Hf": 0.06, "Sc": 0.0, "Nb": 0.0}, "lowest_empty_state_shares": {"Si": 0.01, "O": 0.32, "Hf": 0.03, "Sc": 0.02, "Nb": 0.63}, "threshold_shift_V": -1.471, "largest_force_left_eV_per_angstrom": 0.109, "dopants": {"Nb": {"effective_coordination_number": 4.33, "oxygen_bond_angstrom": 1.89, "share_of_its_oxygens_on_Si": 0.22, "share_of_its_oxygens_on_Hf": 0.44}, "Sc": {"effective_coordination_number": 4.93, "oxygen_bond_angstrom": 2.077, "share_of_its_oxygens_on_Si": 0.43, "share_of_its_oxygens_on_Hf": 0.63}}, "Si_O_Si_bridges": 39, "oxygens_on_one_Si": 18, "O_O_bonds": 0}, "structure_from_the_learned_potentials": {"cell_angstrom": [10.5, 10.5, 29.0], "elements": "Si Si Si O O Si O Si O O O O O Si O Si O Si O O O Si O O Si O O O O O Si Si Si O Si Si O Si O O O O Si O Si O O O O O Si Si O O O Si Si O O O Si O O Si O O O O O O O O O O Hf O Hf Hf Hf O O Hf O O O O O O Hf Hf O Hf Hf O O Hf Hf O O Hf Hf Hf O O O Hf O Hf O Hf Hf O O O O O Hf O O Hf O O O O O O O O O O Hf O O O O O Hf O O Hf O O O Hf Sc O O Sc O O O O Sc O O O O Nb Sc O O Sc O Sc O Nb", "tags": "0111111110000101010111011111001000110011111001111100000000010000100101112111222211211221122121221212212121112212111211221111212112112221212222211111111111111111111111", "positions_angstrom": [[6.223, 4.49, 6.548], [6.452, 4.187, 9.684], [8.803, 2.673, 10.655], [5.87, 6.743, 13.177], [0.558, 9.737, 16.23], [1.526, 5.991, 10.272], [0.938, 5.173, 9.045], [2.088, 4.994, 13.0], [0.751, 4.168, 13.428], [4.187, 0.811, 5.898], [7.568, 8.087, 6.0], [6.368, 3.982, 8.076], [7.666, 4.291, 5.8], [5.432, 8.165, 12.529], [9.73, 7.758, 7.481], [9.666, 9.43, 15.371], [4.166, 2.169, 8.092], [0.836, 10.113, 12.466], [9.373, 4.705, 7.735], [8.786, 2.122, 12.195], [6.498, 3.99, 14.066], [5.633, 1.509, 11.201], [4.89, 8.663, 6.353], [7.582, 6.297, 15.795], [8.013, 4.408, 19.21], [5.998, 5.708, 9.986], [7.839, 7.528, 10.817], [6.909, 0.41, 10.846], [3.679, 10.112, 8.191], [10.27, 10.38, 7.208], [7.544, 0.268, 9.284], [9.988, 9.17, 8.222], [6.169, 7.696, 6.808], [6.127, 0.39, 8.373], [6.465, 7.286, 9.989], [2.563, 8.004, 13.95], [9.416, 6.224, 5.451], [9.2, 7.764, 5.946], [10.235, 3.261, 10.209], [0.43, 7.224, 10.846], [4.019, 8.614, 13.307], [2.577, 7.206, 9.873], [1.517, 8.408, 10.195], [8.571, 9.499, 8.899], [10.389, 3.931, 8.747], [6.401, 9.364, 13.066], [8.463, 1.613, 9.415], [7.904, 4.002, 10.372], [1.802, 9.587, 11.234], [0.948, 1.156, 12.884], [9.216, 4.729, 6.105], [3.746, 9.859, 6.571], [6.428, 7.874, 8.432], [5.076, 3.48, 5.943], [2.205, 9.547, 6.031], [0.645, 10.102, 5.875], [0.906, 2.618, 6.206], [0.977, 9.071, 8.842], [0.717, 1.18, 5.403], [5.67, 2.957, 10.452], [3.995, 2.358, 6.472], [5.842, 6.102, 6.51], [2.51, 2.918, 6.08], [4.596, 0.791, 8.854], [4.381, 0.798, 10.451], [0.59, 2.769, 7.826], [10.373, 3.712, 5.529], [9.805, 9.669, 12.097], [10.183, 8.895, 5.18], [7.915, 5.838, 20.08], [8.642, 5.832, 13.018], [5.322, 8.06, 10.924], [9.698, 4.627, 21.998], [9.598, 0.887, 17.798], [8.203, 1.346, 16.328], [2.025, 6.645, 13.25], [0.949, 0.492, 22.291], [6.198, 8.4, 23.388], [2.694, 3.154, 23.39], [6.198, 9.874, 21.999], [4.425, 0.7, 19.911], [0.668, 10.142, 18.435], [6.198, 1.902, 21.805], [1.187, 0.632, 20.11], [3.0, 5.946, 18.028], [4.446, 1.857, 23.763], [0.948, 1.862, 23.763], [4.401, 3.141, 19.293], [6.336, 2.12, 19.635], [9.698, 3.156, 23.39], [2.699, 9.877, 22.004], [9.721, 7.078, 19.439], [6.195, 3.152, 23.39], [7.877, 7.845, 18.685], [0.948, 7.11, 23.764], [9.701, 8.404, 23.392], [4.077, 9.84, 18.425], [2.698, 1.904, 21.805], [4.346, 8.435, 19.931], [4.448, 0.49, 22.29], [4.446, 5.738, 22.284], [10.488, 2.481, 14.027], [6.201, 7.15, 21.801], [4.572, 5.918, 20.104], [7.944, 1.857, 23.761], [5.118, 10.284, 14.653], [6.637, 4.104, 18.383], [2.642, 2.039, 19.625], [7.949, 7.107, 23.757], [0.947, 5.743, 22.287], [6.035, 7.409, 19.686], [0.944, 4.304, 23.817], [8.381, 9.4, 16.491], [5.736, 1.513, 12.781], [1.509, 3.272, 18.639], [4.446, 4.298, 23.811], [0.228, 3.563, 17.161], [0.975, 6.247, 20.154], [9.704, 1.906, 21.807], [2.699, 8.402, 23.39], [0.945, 4.98, 16.179], [7.94, 3.168, 20.206], [9.854, 9.114, 19.481], [7.549, 0.501, 20.218], [7.946, 4.3, 23.813], [9.138, 2.972, 15.672], [9.7, 9.877, 22.003], [6.034, 9.178, 18.236], [9.294, 0.436, 14.629], [6.197, 4.624, 21.998], [2.792, 7.044, 19.701], [6.755, 0.854, 14.958], [4.449, 7.105, 23.757], [2.697, 7.154, 21.803], [9.708, 7.156, 21.804], [2.476, 0.784, 17.902], [7.947, 5.739, 22.286], [2.279, 8.7, 18.54], [2.695, 4.626, 22.002], [7.948, 0.488, 22.29], [4.45, 9.547, 23.815], [7.946, 9.549, 23.816], [0.95, 9.552, 23.82], [4.678, 4.702, 18.008], [9.251, 7.659, 12.219], [1.57, 9.302, 13.719], [2.715, 7.782, 15.496], [2.294, 0.538, 15.807], [3.414, 4.329, 13.563], [1.099, 2.174, 15.659], [4.528, 3.836, 16.304], [0.013, 7.239, 17.706], [1.616, 6.698, 16.742], [9.337, 4.585, 18.316], [2.077, 4.982, 11.363], [9.468, 8.251, 14.319], [5.909, 8.513, 15.534], [6.951, 7.793, 16.784], [7.73, 0.49, 13.01], [6.906, 1.307, 17.839], [3.724, 1.247, 14.542], [8.064, 10.009, 18.697], [4.105, 10.08, 16.383], [4.629, 3.14, 14.477], [5.744, 6.595, 17.801], [7.166, 5.657, 14.036]]}, "structure_after_r2SCAN": {"cell_angstrom": [10.5, 10.5, 29.0], "elements": "Si Si Si O O Si O Si O O O O O Si O Si O Si O O O Si O O Si O O O O O Si Si Si O Si Si O Si O O O O Si O Si O O O O O Si Si O O O Si Si O O O Si O O Si O O O O O O O O O O Hf O Hf Hf Hf O O Hf O O O O O O Hf Hf O Hf Hf O O Hf Hf O O Hf Hf Hf O O O Hf O Hf O Hf Hf O O O O O Hf O O Hf O O O O O O O O O O Hf O O O O O Hf O O Hf O O O Hf Sc O O Sc O O O O Sc O O O O Nb Sc O O Sc O Sc O Nb", "tags": "0111111110000101010111011111001000110011111001111100000000010000100101112111222211211221122121221212212121112212111211221111212112112221212222211111111111111111111111", "positions_angstrom": [[6.223, 4.49, 6.548], [6.437, 4.17, 9.678], [8.814, 2.646, 10.643], [6.013, 6.62, 13.029], [0.436, 9.499, 16.036], [1.649, 5.93, 10.14], [0.978, 5.144, 8.938], [2.192, 4.791, 12.799], [0.87, 3.933, 13.208], [4.187, 0.811, 5.898], [7.568, 8.087, 6.0], [6.368, 3.982, 8.076], [7.666, 4.291, 5.8], [5.486, 8.038, 12.467], [9.73, 7.758, 7.481], [9.532, 9.219, 15.211], [4.166, 2.169, 8.092], [0.954, 9.914, 12.383], [9.373, 4.705, 7.735], [8.838, 2.044, 12.165], [6.55, 3.837, 13.922], [5.608, 1.515, 11.154], [4.89, 8.663, 6.353], [7.586, 6.112, 15.644], [7.828, 4.144, 19.008], [5.988, 5.684, 9.966], [7.879, 7.452, 10.742], [6.9, 0.424, 10.821], [3.679, 10.112, 8.191], [10.27, 10.38, 7.208], [7.548, 0.268, 9.272], [9.988, 9.17, 8.222], [6.169, 7.696, 6.808], [6.127, 0.39, 8.373], [6.487, 7.246, 9.955], [2.61, 7.76, 13.854], [9.416, 6.224, 5.451], [9.2, 7.764, 5.946], [10.227, 3.291, 10.212], [0.572, 7.126, 10.764], [4.048, 8.397, 13.227], [2.662, 7.156, 9.688], [1.617, 8.342, 10.114], [8.571, 9.499, 8.899], [10.389, 3.931, 8.747], [6.377, 9.296, 12.993], [8.482, 1.603, 9.39], [7.87, 3.946, 10.396], [2.003, 9.468, 11.182], [0.986, 0.939, 12.884], [9.216, 4.729, 6.105], [3.746, 9.859, 6.571], [6.428, 7.874, 8.432], [5.076, 3.48, 5.943], [2.205, 9.547, 6.031], [0.645, 10.102, 5.875], [0.906, 2.618, 6.206], [0.977, 9.071, 8.842], [0.717, 1.18, 5.403], [5.615, 2.952, 10.402], [3.995, 2.358, 6.472], [5.842, 6.102, 6.51], [2.51, 2.918, 6.08], [4.596, 0.791, 8.854], [4.358, 0.783, 10.441], [0.59, 2.769, 7.826], [10.373, 3.712, 5.529], [9.983, 9.445, 11.908], [10.183, 8.895, 5.18], [7.698, 5.563, 19.874], [8.774, 5.614, 12.87], [5.348, 8.027, 10.864], [9.506, 4.334, 21.783], [9.473, 0.633, 17.629], [8.116, 1.154, 16.205], [2.075, 6.424, 13.114], [0.757, 0.199, 22.076], [6.006, 8.107, 23.173], [2.502, 2.861, 23.176], [6.006, 9.581, 21.784], [4.248, 0.407, 19.729], [0.516, 9.854, 18.248], [6.005, 1.609, 21.591], [1.016, 0.344, 19.906], [2.824, 5.661, 17.812], [4.254, 1.564, 23.548], [0.756, 1.569, 23.549], [4.238, 2.843, 19.072], [6.164, 1.844, 19.444], [9.505, 2.863, 23.176], [2.507, 9.584, 21.79], [9.551, 6.755, 19.21], [6.002, 2.86, 23.175], [7.699, 7.572, 18.503], [0.756, 6.817, 23.549], [9.509, 8.112, 23.178], [3.906, 9.551, 18.265], [2.506, 1.611, 21.59], [4.164, 8.131, 19.727], [4.255, 0.197, 22.075], [4.253, 5.446, 22.069], [10.469, 2.338, 13.871], [6.009, 6.858, 21.586], [4.393, 5.621, 19.888], [7.751, 1.564, 23.547], [5.028, 10.078, 14.589], [6.475, 3.84, 18.155], [2.472, 1.76, 19.432], [7.756, 6.814, 23.542], [0.755, 5.451, 22.073], [5.858, 7.114, 19.5], [0.752, 4.011, 23.602], [8.253, 9.158, 16.309], [5.723, 1.531, 12.722], [1.363, 3.022, 18.463], [4.254, 4.005, 23.597], [0.106, 3.375, 16.986], [0.794, 5.95, 19.929], [9.512, 1.614, 21.592], [2.506, 8.11, 23.176], [0.802, 4.768, 15.96], [7.772, 2.891, 19.99], [9.698, 8.805, 19.251], [7.36, 0.214, 20.01], [7.754, 4.007, 23.598], [9.06, 2.774, 15.502], [9.508, 9.584, 21.789], [5.865, 8.899, 18.056], [9.165, 0.231, 14.479], [6.005, 4.331, 21.784], [2.612, 6.743, 19.493], [6.634, 0.725, 14.856], [4.257, 6.812, 23.542], [2.504, 6.861, 21.589], [9.516, 6.863, 21.59], [2.327, 0.507, 17.726], [7.754, 5.446, 22.071], [2.104, 8.39, 18.317], [2.502, 4.334, 21.787], [7.755, 0.196, 22.076], [4.258, 9.254, 23.6], [7.754, 9.256, 23.601], [0.758, 9.26, 23.606], [4.504, 4.42, 17.807], [9.338, 7.498, 12.106], [1.624, 9.064, 13.642], [2.742, 7.488, 15.39], [2.182, 0.343, 15.615], [3.528, 4.132, 13.332], [1.005, 1.98, 15.546], [4.419, 3.548, 16.109], [-0.177, 6.96, 17.473], [1.468, 6.492, 16.542], [9.179, 4.378, 18.154], [2.229, 4.871, 11.164], [9.394, 8.057, 14.129], [5.787, 8.272, 15.378], [6.796, 7.524, 16.639], [7.612, 0.447, 12.986], [6.768, 1.043, 17.654], [3.66, 1.032, 14.376], [7.914, 9.732, 18.507], [3.954, 9.85, 16.233], [4.672, 2.902, 14.285], [5.583, 6.308, 17.586], [7.278, 5.475, 13.874]]}, "run_times": ["melt and quench of 2 cells with the learned potential PET-MAD, 64 runs (166 atoms): 2,977 to 4,756 s each on 4 vCPUs (AMD EPYC, Intel Xeon).", "r²SCAN relaxation, 128 runs (166 atoms): 106 to 1,069 s each on 16 vCPUs (AMD EPYC, Intel Xeon).", "HSE06 single point, 4 runs (166 atoms): 467 to 502 s each on 16 vCPUs (AMD EPYC)."]}